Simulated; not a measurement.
{"formula": "V6GaSi", "space_group": "Amm2", "property": "magnetic ground state among collinear orders", "method": {"name": "r²SCAN", "program": "dft", "known_error": "On metals of V to Ni other than oxides and halides in our tests, it told rightly whether a magnet has a net moment or is an antiferromagnet in 82 of 96, made strong magnets' net moments 14% too large on average, and gave moments to 13 of 22 that have no magnetic order. Its competing phases and elements may have used any of our builds. Put on one zero, their energies agreed within 0.13 meV per atom in nine of ten, but about one magnetic run in fifty ended in another state."}, "notes": ["The moments are spins alone, and a site's is that within a sphere whose radius is about 0.4 of its atom's shortest bond.", "A label such as V3 counts that element's sites, in the structure's order.", "Plain r²SCAN's moments in the antiferromagnetic metals that we tested were about right where the measured ones are large, but 1 to 2 μB too high where those are about 2 μB or less. Plain r²SCAN also gives moments, small or large, to many metals that have no magnetic order."], "caution": "Some of these results are doubtful; see the notes after them.", "structure": {"cell": {"a": 4.273, "b": 5.655, "c": 8.76}, "sites": [["V", "2a", 0, 0, 0], ["V", "2b", 0.5, 0, 0.2649], ["V", "4d", 0, 0.2422, 0.7405], ["V", "4e", 0.5, 0.2474, 0.5272], ["Ga", "2a", 0, 0, 0.478], ["Si", "2b", 0.5, 0, 0.7889]], "relaxed_in": "r²SCAN", "starting_structure": "a calculated one from the Alexandria database"}, "values": {"magnetic_order": "antiferromagnetic", "kind_of_order_is_decided_in_this_method": true, "net_moment_μB_per_formula_unit": 0.0, "site_moments_μB": {"V3": [0.63, -0.63], "V4": [0.59, -0.59]}, "list_of_orders": [{"order": "the ground state's order (spins opposed in all of the V3–V3 pairs at 2.72 Å)", "energy_meV_per_magnetic_atom": -5.6}, {"order": "no moments", "energy_meV_per_magnetic_atom": 0}]}, "ground_state": {"method": "r²SCAN", "program": "dft", "energy_above_hull_meV_per_atom": 49}, "notes_on_the_results": {"notes": ["By their coarse meshes of k-points, the list's energies can be several meV off.", "Another structure of this formula, one from the Materials Project in space group Pm-3, lies 22 meV per atom below the crystal.", "Spins are opposed in all of the V3–V3 pairs at 2.74 Å and in all of the V4–V4 pairs at 2.80 Å. The spins form (011) layers 1.0 to 1.4 Å apart, two up and two down. DFT often gives a metal weak moments that the real one lacks, so this one's may not be real.", "This is the lowest state found from 11 collinear starts. The list's distances and energies, per magnetic atom, are from rougher runs with fewer k-points, on the structure relaxed from parallel spins. With the two compared states relaxed and with the full k-points, this state lies 6.6 meV per magnetic atom below the state without moments. The atoms that count as magnetic here are 2/3 of the V."]}}